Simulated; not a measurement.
{"step": "MoO2(CH3C(O)CHC(CH2)O)(acac)* → MoO2(acac)* + CH3C(O)CHC(CH2)O*", "abbreviations": {"acac": "acetylacetonate, C5H7O2"}, "face": "Mo(321)", "about": "Part of a network of reactions for the thermal atomic layer deposition of Mo on itself. The slab was cut from the crystal at rev-vdW-DF2's lattice (a = 3.149 Å), and is 8.2 Å thick, with its lowest 45% of atoms held. It has narrow (110) terraces, between close-packed steps. In rev-vdW-DF2's tests of this slab with Cl, CO and an adatom, a finer k-mesh than the energies' moved an energy of adsorption by up to 0.02 eV (0.9%), a wider cell (where the site was the same) by 0.010 eV (0.5%), and more held layers by 0.007 eV (0.4%), where the percentages are of those energies' mean size.", "method": "Plane-wave PAW DFT in our DFT code. rev-vdW-DF2 made the structures and vibrations, from starts that learned potentials proposed, and r²SCAN+rVV10, optB88-vdW and RPBE are single points on those structures. optB88-vdW is close kin to rev-vdW-DF2, so their agreement shows little, and RPBE has no dispersion, so it binds large fragments too weakly. A star marks what is adsorbed. Each fragment is alone in its cell on a clean face, where a film that grows is crowded and rough. Energies are electronic, with no zero-point energy unless they say so. The slab is Mo99, with its lowest 45 atoms held, in a cell of 1.67 nm² by 25 Å, with a dipole correction. Its k-mesh is 2×2 shifted for structures and 2×2 shifted for energies, which are extrapolated from a Gaussian smearing of 0.2 eV. Each energy had a search for lower electronic states. rev-vdW-DF2's also tested for a magnet, and the other methods have spin only where it found one. Wavenumbers are with the slab held still, so by the reduced mass the stretch of a bond to one of its atoms is too low, by up to about half where that atom is much the lighter. Reactants and products are each at their lowest found, and apart, from runs that aren't among those timed here. Atoms count as bonded within 1.22 times the sum of their covalent radii plus 0.1 Å, and hollows of different stacking aren't told apart.", "search": "The learned potential PET-MAD began 32 scans, and refined the lowest, which it also tried at 24 other places. Another learned potential climbed from 32 copies of the lowest tops. DFT tried 3 of the lowest paths, and a lower one may exist. Moves between sites and conformers are taken to be faster than the step. One calculator jumped between all these structures, which is the likely cause of any warning on its trajectory's energy.", "known_errors": ["Against 15 barriers of small molecules on Ru, Rh, Ir and NiAl, derived from measurements (three are those of functionals that match molecular beams, one of them RPBE), the mean absolute error was 0.41 eV (46% of the mean size) in rev-vdW-DF2, 0.50 (55%) in r²SCAN+rVV10, 0.35 (39%) in optB88-vdW and 0.16 (18%) in RPBE. On average rev-vdW-DF2 put the 7 from the gas 0.56 eV (77%) too low, the 5 splittings on the surface 0.29 eV (31%) too low and the 3 recombinations 0.28 eV (22%) too high. In rev-vdW-DF2, 29 differences between them of over 0.2 eV (0.87 on average) were 58% off, and 86% had the right sign. So rev-vdW-DF2 missed our pass mark (0.2 eV and 25%, with differences under 50% off and 85% right in sign). RPBE met it. Trends between faces are barely tested. No measured case had a halogen, a precursor or a large ligand, or was on Mo or a silicide.", "In all 26 whole reactions that were checked against tabulated enthalpies (of metal halides, carbonyls and RuO₄), all four methods put the way from the gaseous precursor to the film too far uphill, by a mean 1.6 to 1.9 eV a molecule (47% to 57% of the mean size). Their spread doesn't show this error, and how it's shared among the steps is unknown.", "A random 162 steps were searched again on PET-MAD alone, about three times as hard and from another seed. In rev-vdW-DF2 its top was over 0.1 eV lower (about 14% of a typical barrier) in 24, and that much higher in 11. Only 10 of the lower ones were converged saddles that lead to the products, and those were at most 0.5 eV lower.", "As a test of the program alone, VASP made r²SCAN+rVV10 single points on the same structures for 1099 steps of smaller fragments without spin. Its barriers differed from our DFT code's by a mean 0.004 eV (0.6% of their mean size), and by at most 0.03."], "outcome": "The top is a saddle that was converged on DFT's forces, with a negative curvature along its mode. DFT relaxations from its two sides gave the structures before and after it. Those could stop at 0.05 eV/Å, so either may be a shelf and no true minimum.", "top_above_the_reactants_eV": {"rev-vdW-DF2": 0.74, "r²SCAN+rVV10": 0.81, "optB88-vdW": 0.54, "RPBE": 0.71, "range": "0.27 eV, 39% of their mean size (0.27 eV without RPBE)"}, "reaction_energy_eV": {"rev-vdW-DF2": -1.07, "r²SCAN+rVV10": -1.22, "optB88-vdW": -1.01, "RPBE": -1.26, "range": "0.25 eV, 22% of their mean size (0.21 eV without RPBE)", "signs": "agree"}, "rates": {"about": "By transition-state theory, at kT/h over the highest in free energy of the top and the two sides, with no tunnelling, diffusion or count of equivalent paths. Where two fragments meet, a constant is per site, and is to be multiplied by both coverages. The adsorbate's atoms vibrate harmonically on a rigid slab, with imaginary modes and those under 50 cm⁻¹ raised to that, which understates the entropy of what is loosely bound.", "°C": [200, 300, 400], "forward": {"rev-vdW-DF2_zero_point_change_to_the_top_eV": -0.04, "rev-vdW-DF2_prefactor_over_the_top_at_300_°C_per_s": "1.5e+13", "log10_rate_constant_per_s": {"rev-vdW-DF2": [5.6, 7.0, 8.0], "r²SCAN+rVV10": [4.9, 6.4, 7.4], "optB88-vdW": [7.7, 8.7, 9.5], "RPBE": [5.9, 7.3, 8.2], "range": [2.8, 2.3, 2.1], "range_without_RPBE": [2.8, 2.3, 2.1]}}, "backward": {"rev-vdW-DF2_zero_point_change_to_the_top_eV": 0.02, "rev-vdW-DF2_prefactor_over_the_top_at_300_°C_per_s": "1.8e+13", "log10_rate_constant_per_s": {"rev-vdW-DF2": [-6.3, -2.8, -0.4], "r²SCAN+rVV10": [-8.6, -4.8, -2.1], "optB88-vdW": [-3.5, -0.6, 1.5], "RPBE": [-8.0, -4.2, -1.6], "range": [5.1, 4.2, 3.6], "range_without_RPBE": [5.1, 4.2, 3.6]}}}, "in_rev-vdW-DF2": {"apart": {"MoO2(CH3C(O)CHC(CH2)O)(acac)*": "Mo to 6 Mo; C to 2 Mo (×2); H to 1 Mo (×2); C to 1 Mo (×5); O to 2 Mo (×3); O to 1 Mo; O to 3 Mo", "MoO2(acac)*": "Mo to 6 Mo; C to 2 Mo (×2); O to 1 Mo (×2); C to 1 Mo (×2); H to 1 Mo; O to 2 Mo; O to 3 Mo", "CH3C(O)CHC(CH2)O*": "C to 2 Mo (×3); C to 1 Mo; O to 2 Mo (×2)"}, "along_the_path": {"before": {"eV_against_the_top_on_the_structures_mesh": -0.47, "parting_Mo1–C9_Å": 2.32, "bonded": "Mo to 5 Mo; C to 2 Mo; C to 1 Mo (×5); O to 2 Mo (×4); O to 1 Mo; O to 3 Mo"}, "top": {"eV_against_the_top_on_the_structures_mesh": 0.0, "parting_Mo1–C9_Å": 2.91, "bonded": "Mo to 6 Mo; C to 1 Mo (×5); O to 2 Mo (×4); O to 1 Mo; O to 3 Mo"}, "after": {"eV_against_the_top_on_the_structures_mesh": -0.16, "parting_Mo1–C9_Å": 3.46, "bonded": "Mo to 6 Mo; C to 1 Mo (×5); O to 2 Mo (×4); O to 1 Mo; O to 3 Mo"}}, "at_the_top": {"bonds_to_the_slab_Å": {"Mo1–Mo(s)": [2.52, 2.64, 2.77, 2.91, 2.97, 3.35], "C2–Mo(s)": [2.34], "O6–Mo(s)": [2.16, 2.2], "C7–Mo(s)": [2.45], "O14–Mo(s)": [2.11, 2.15], "C19–Mo(s)": [2.37], "O20–Mo(s)": [2.11], "C21–Mo(s)": [2.52], "C23–Mo(s)": [2.19], "O28–Mo(s)": [2.08, 2.2], "O29–Mo(s)": [2.02, 2.04], "O30–Mo(s)": [2.06, 2.14, 2.28]}, "own_bonds_Å": {"C2–C5": 1.44, "C5–O6": 1.35, "C5–C7": 1.44, "C7–C9": 1.47, "C9–C10": 1.51, "C9–O14": 1.36, "C15–C19": 1.52, "Mo1–O20": 2.19, "C19–O20": 1.38, "C19–C21": 1.44, "C21–C23": 1.49, "C23–C24": 1.52, "C23–O28": 1.39, "Mo1–O29": 2.02, "Mo1–O30": 2.09}, "bader_charge_e": -4.42, "bader_charges_e": {"Mo1": 0.94, "C2": -0.25, "C5": 0.54, "O6": -1.17, "C7": -0.19, "C9": 0.47, "C10": -0.0, "O14": -1.12, "C15": 0.03, "C19": 0.39, "O20": -1.13, "C21": -0.17, "C23": 0.33, "C24": 0.03, "O28": -1.08, "O29": -1.07, "O30": -1.11}, "work_function_eV": {"clean": 4.46, "with_it": 3.86}, "d_band_centre_of_the_bonded_atoms_when_clean_eV": -0.18, "largest_move_of_a_slab_atom_Å": 0.24, "wavenumbers_cm-1": "151i 88 100 102 115 120 130 148 161 175 179 189 192 205 216 225 243 248 250 274 299 312 334 346 352 361 389 400 411 428 429 431 444 454 475 479 515 518 533 565 585 632 634 724 741 818 831 840 864 872 932 948 964 970 989 996 1008 1056 1092 1104 1169 1202 1208 1239 1256 1331 1343 1344 1372 1373 1373 1397 1405 1414 1431 1433 1448 2749 2868 2891 2898 2902 2963 2977 2998 2999 3007 3013 3015 3056", "structure_Å": "Mo1 0.00 0.00 0.88; C2 -6.00 -2.50 1.53; H3 -6.51 -3.44 1.77; H4 -6.32 -1.65 2.15; C5 -4.57 -2.64 1.42; O6 -4.08 -3.88 1.24; C7 -3.67 -1.51 1.54; H8 -4.13 -0.65 2.03; C9 -2.23 -1.61 1.81; C10 -1.73 -0.88 3.03; H11 -0.63 -0.84 3.10; H12 -2.05 -1.43 3.94; H13 -2.15 0.13 3.09; O14 -1.61 -2.80 1.55; C15 1.81 3.75 2.49; H16 0.84 4.24 2.23; H17 2.59 4.52 2.62; H18 1.64 3.26 3.47; C19 2.21 2.71 1.47; O20 1.22 1.77 1.31; C21 3.59 2.36 1.35; H22 4.25 3.16 1.69; C23 4.23 1.05 1.67; C24 5.09 1.10 2.93; H25 4.46 1.30 3.82; H26 5.83 1.91 2.85; H27 5.61 0.15 3.08; O28 3.53 -0.15 1.57; O29 1.02 -1.62 1.52; O30 -1.21 1.71 0.85; Mo(s) -0.09 -0.80 -1.51; Mo(s) 2.31 0.53 -1.49; Mo(s) -2.18 0.73 -0.67; Mo(s) 0.34 2.19 -0.56; Mo(s) 0.05 -2.83 0.18; Mo(s) 2.48 -1.46 0.15; Mo(s) -6.80 -1.93 -0.60; Mo(s) -2.27 -4.17 0.09; Mo(s) -4.66 -5.62 0.02; Mo(s) -4.38 -0.59 -0.62; Mo(s) 2.71 3.57 -0.68; Mo(s) 4.92 -0.22 0.04; Mo(s) -1.71 3.77 0.01"}}, "notes": ["Whatever has over nine atoms other than H is in a wider cell than the rest. Each energy is taken against its own cell's clean slab."], "run_times": ["a search for a fragment's poses with the learned potential PET-MAD (129 atoms): 2,538 s on 16 vCPUs (Intel Xeon).", "a search for a step's saddles with the learned potential PET-MAD (129 atoms): 2,520 s on 16 vCPUs (Intel Xeon).", "rev-vdW-DF2 search for a saddle and its ends in our DFT code, with the learned potential PET-MAD choosing the steps, 2 runs (129 atoms): 1,008 to 1,634 s each on 16 vCPUs (AMD EPYC).", "rev-vdW-DF2 relaxation of a slab in our DFT code (99 atoms): 82 s on 16 vCPUs (AMD EPYC).", "rev-vdW-DF2 single point on a slab in our DFT code, with a search for lower electronic states, 3 runs (99 to 129 atoms): 57 to 800 s each on 16 vCPUs (AMD EPYC).", "r²SCAN+rVV10 single point on a slab in our DFT code, with a search for lower electronic states, 2 runs (99 to 129 atoms): 197 to 450 s each on 16 vCPUs (AMD EPYC).", "optB88-vdW single point on a slab in our DFT code, with a search for lower electronic states, 2 runs (99 to 129 atoms): 90 to 277 s each on 16 vCPUs (AMD EPYC, Intel Xeon).", "RPBE single point on a slab in our DFT code, with a search for lower electronic states, 2 runs (99 to 129 atoms): 51 to 104 s each on 16 vCPUs (AMD EPYC, Intel Xeon).", "searches for saddles and their ends with a learned potential, and not DFT (129 atoms): 40 s on one shared H100.", "rev-vdW-DF2 force constants of an adsorbate by finite differences in our DFT code, 5 runs (129 atoms): 1,401 to 3,638 s each on 16 vCPUs (AMD EPYC, Intel Xeon)."]}